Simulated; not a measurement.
{"title": "A matched pair for the selective deposition of Ru: Ru(chd)(CO)₃, with BuSH as the inhibitor, on TiN(100) and on Si₃N₄", "precursor": "Ru(chd)(CO)₃ [tricarbonyl(1,3-cyclohexadiene)ruthenium]", "inhibitor": "BuSH [butanethiol]", "co-reactant": "H₂ [hydrogen]", "series": ["Selective deposition: each precursor, after BuSH [butanethiol], on two surfaces. The first is bare TiN(100), and the second is amorphous Si₃N₄ with 4.3 NH₂ and 4.3 NH per nm²", "Selective deposition: Ru(chd)(CO)₃ [tricarbonyl(1,3-cyclohexadiene)ruthenium], after each inhibitor, on two surfaces. The first is bare TiN(100), and the second is amorphous Si₃N₄ with 4.3 NH₂ and 4.3 NH per nm²"], "method": "Plane-wave PAW DFT, on periodic slabs. Learned potentials quenched any glass and proposed the poses and paths, and r²SCAN+rVV10 refined the lowest, so it gives the structures, bond lengths and charges. The other functionals' energies are single points on those structures, with hybrids only where the slab has a gap. A lower pose or path may exist, and only a few sorts of first reaction were searched. On a layer those were up to three sorts at what is left of the surface, and one attack on the inhibitor.", "known_errors": "Such calculations failed our test of whether they predict a measured selectivity. A kinetic rule, which we fixed beforehand, turned their energies into a call of growth on one surface, on the other, or with no selectivity. It was right for 22 of 50 published cases (44%), where always saying “no selectivity” is right for 25. Of the 25 selective cases it got 6 and had 3 backwards, and it called 9 of the other 25 selective. Where all the functionals agreed it was right for 19 of 38. On 24 further cases it got 11, as does that same guess. This tests the slabs, the energies and that rule together, and says nothing of any one energy's accuracy. The simpler comparisons of rates that are given here weren't tested themselves, and neither they nor the methods' agreement should be read as a forecast of whether or where a film grows. Each surface is one small, ideal patch, which is taken to stay as it is. A rate is that of the most reactive site that was found, however scarce, so a face with few such sites can seem as reactive as one with many. Steps, grain boundaries, dirt, later reactions, the precursor's decomposition in the gas and the growth of nuclei are left out, so a ratio of first steps' rates isn't a film's selectivity. This method's transition states missed our check against measurements: r²SCAN+rVV10 put 18 of 19, mostly of small molecules on silicon and metals, lower against the gas than experiments do, and was off by 0.38 eV on average (76% of their mean size, or 3.7 decades in a rate at 250 °C), and rev-vdW-DF2 by 0.30 eV (59%). A second check judged r²SCAN+rVV10's mean errors by pass marks that we fixed beforehand. Its measurements are mostly of small molecules, and its desorptions mostly of weakly bound ones, near 200 K. The 55 free-energy barriers to desorption from metals were 22% off, mostly too high, which passes, but is no better than guessing one value for all (rev-vdW-DF2 was 30% off, mostly too low, and misses). Without Au and Ag r²SCAN+rVV10's error is 32%, which would miss. The 31 on bare oxides and graphite were 18% off, which passes (rev-vdW-DF2 was 29% off, and misses). The 20 prefactors of desorption were 1.5 decades off, mostly too high, which only just passes, but is no better than guessing one value for all. The 16 free-energy barriers to a first reaction on metals were 26% off, mostly too low, which misses (rev-vdW-DF2 was 26% off, mostly too low, and misses). The 14 free-energy barriers to a layer's decomposition on metals were 51% off, mostly too high, which misses, and is no better than guessing one value for all (rev-vdW-DF2 was 50% off, and misses). The worst was four times too high, in a perfect layer that left its fragments no free site, and 3 more layers gave no value. The 10 chances that a precursor reacts at a collision were 4.2 decades off, too high in 8, which misses, and is no better than guessing one value for all (rev-vdW-DF2 was 4.0 decades off, too high in 8, and misses). About half of those references are our estimates from the dose that saturates a face, whereas the calculation is for its best site. The 12 chances that H₂ or CH₄ reacts at a collision with a metal were 1.6 decades off, too high in 12, which passes (rev-vdW-DF2 was 1.0 decades off, too high in 10, and passes). The 43 full layers' densities were 27% off, which misses. On metals the outcome was right for 42 of 43 molecules that react on heating, and 18 of 27 that leave whole, which misses. Another 5 of its slowest cases hadn't ended. No rate was checked for a precursor of Mo, Ru or Hf, on a native oxide, or for any precursor on a layer. The Si₃N₄ slab isn't in its lowest form. The values here count from the slab as it was prepared, unless they say otherwise.", "definitions": "Energies are electronic ones, in eV, with no zero-point term. A binding energy, a top and a reaction energy count from the surface and the molecule apart, and are negative where they lie lower. A reaction's top is its highest saddle, or what stands in for one, and its products may lie higher still. Its barrier is that top above the whole molecule's bound state, as it's given. No barrier was searched between that state and the gas or a path's start, so the desorption barrier is taken as the binding's size. A reaction's values are those of the site where its path was followed, and its product may lie lower at another. A table of the fastest reaction's rates takes each method's own fastest at each temperature. But on a layer each reaction's way in from the gas was followed too, and gives the top where it's the harder step. A layer's loss counts from the intact layer, with any co-reactant apart. It's that of one of the better-held molecules, so a weaker one may go sooner, and the last ones later. A method that has no value for it is given r²SCAN+rVV10's in the fates. Those and the uptakes are a freshly dosed layer's, before any co-reactant. A star marks what is bound to the surface, and ·H a molecule or ligand that has taken up a hydrogen.", "rates": {"about": "Rates are by transition-state theory, from each named method's energies on r²SCAN+rVV10's structures, with a value for each temperature. The spread is the range of the methods' logarithms. rev-vdW-DF2 and optB88-vdW are close kin, so their agreement shows little. Gases are ideal, with their translation, rigid rotation, symmetry number and spin. Calculated vibrations are r²SCAN+rVV10's harmonic ones, of the whole molecule and of the surface's light atoms that it engages. A small imaginary one counts as real, and any under 50 cm⁻¹ is raised to that. Estimated vibrations come from a rule of ours, which turns a gas's rigid motions into soft vibrations and is fitted to calculated ones, so their prefactors are only typical ones. On 919 calculated states, most of them outside that fit, it misses the free energy's thermal part by 12% on average (about 13-fold in a rate at 280 °C), and by far more with bulky ligands, so it's shifted to match a like calculated state where there is one. For a bulky precursor that is bonded or reacting on an insulator's layer, that shift instead comes from fits of ours to how tightly its structure is held, made on about 4,000 calculated states. With each face left out in turn, they miss those states' thermal part by 5% on average (about threefold in a rate at 250 °C). They're less sure in the most crowded states, and at a top that is no saddle. On a conductor's layer the same fits are used, and are less sure, since they were made on insulators. They're corrected there by half of their mean miss on the clean face, for that precursor or else for others. Every site is taken to cover 0.2 nm², to match the calculated one, to ignore its neighbours and to trap each molecule that strikes it while it's empty. Desorption follows from that by detailed balance. “At once” marks a constant over kT/h, about 10¹³ s⁻¹, where this theory fails and no spread is given. A reaction's rate is how fast an unreacted site is converted for good, if that were its only reaction. A product can fall back until its by-product leaves, or until a further step uses it up, which is assumed to take a second. Only the time that a site spends unreacted is counted, so a rate can exceed that step's. A layer's group that leaves as a molecule counts as lost only once it's in the gas. An H atom that splits off an arriving molecule on a metal is assumed not to return. The rate includes the wait for a molecule, so it can't exceed the collisions, and methods that all reach that limit may still differ on the barrier. Tunnelling, other conformers and a weakly bound molecule's free gliding are left out, so the spread isn't the whole error. These are single steps on an ideal face, and not rates of growth.", "celsius": [150, 250, 350], "pressures_Pa": {"precursor": 10, "inhibitor": 100, "co-reactant": 100}}, "surfaces": {"TiN(100)": {"is": "bare TiN(100)", "work_function_eV": {"r²SCAN+rVV10": 2.79}}, "Si₃N₄": {"is": "amorphous Si₃N₄ with 4.3 NH₂ and 4.3 NH per nm²", "note": "This is one patch of 1.2 nm² of one glass, whose sites differ from each other and from other patches'. Its top has tetrahedra that share an edge, which may be unusually reactive.", "slab's_band_edges_from_the_vacuum_eV": {"r²SCAN+rVV10": {"highest_filled": -4.53, "lowest_empty": -0.76}, "HSE06-D3(BJ)": {"highest_filled": -5.15, "lowest_empty": -0.75}}}}, "precursor_on_the_clean_surfaces": {"Si₃N₄": {"cell": "1.16 nm², 105 atoms before the gas, 1×1 k-points and 540 eV", "whole_molecule": {"held_by": "no bond or hydrogen bond, going by distances", "shortest_distances_Å": {"its H to the face's Si": 2.97}, "bader_charge_of_the_bound_molecule_e": -0.03, "binding_energy_eV": {"r²SCAN+rVV10": -0.8, "rev-vdW-DF2": -0.69, "optB88-vdW": -0.92, "HSE06-D3(BJ)": -0.9, "ωB97M-V": -0.86, "spread": "0.23 eV (29%)"}, "vibrations": "calculated", "desorption": {"log10_prefactor_per_second_at_250_C": 17.8, "log10_rate_constant_per_second": {"r²SCAN+rVV10": [9.5, 11.1, 12.2], "rev-vdW-DF2": [10.8, 12.2, 13.0], "optB88-vdW": [8.1, 10.0, 11.2], "HSE06-D3(BJ)": [8.3, 10.1, 11.3], "ωB97M-V": [8.7, 10.5, 11.6], "spread": [2.7, 2.2, 1.8]}}}, "fastest_reaction_by_r²SCAN+rVV10_at_250_C": {"equation": "Ru(chd)(CO)₃ → Ru(chd)(CO)₂* + CO", "sort": "loss of its CO to the gas", "lengths_at_its_top_Å": {"Ru–C, parting": 2.69, "Ru–N, forming": 2.78}, "reaction_energy_with_the_by_product_in_the_gas_eV": {"r²SCAN+rVV10": 0.45, "rev-vdW-DF2": 0.5, "optB88-vdW": 0.3, "HSE06-D3(BJ)": 0.29, "ωB97M-V": 0.18, "spread": "0.32 eV (71%)"}, "desorption_barrier_of_the_by_product_eV": {"r²SCAN+rVV10": 0.2, "rev-vdW-DF2": 0.19, "optB88-vdW": 0.23, "HSE06-D3(BJ)": 0.21, "ωB97M-V": 0.19, "spread": "0.04 eV (20%)"}, "vibrations": "calculated", "log10_prefactor_per_second_at_250_C": 13.2}, "other_reactions": [{"equation": "Ru(chd)(CO)₃ → RuC₉H₈O₃(NH₂)*, with what it took from the face in brackets"}, {"equation": "N–H* + Ru(chd)(CO)₃ → N–Ru(CO)₃(chd·H)*", "notes_on_the_results": {"doubts": ["At 250 °C its product mostly falls back.", "A path with a saddle 1.22 eV lower was passed over, for its poorer product or its other stages."]}}]}}, "inhibitor_on_the_clean_surfaces": {"TiN(100)": {"cell": "1.16 nm², 104 atoms before the gas, 3×3 k-points and 510 eV", "whole_molecule": {"held_by": "1 bond between its S and the face's Ti", "shortest_distances_Å": {"its S to the face's Ti": 2.68}, "bader_charge_of_the_bound_molecule_e": -0.04, "binding_energy_eV": {"r²SCAN+rVV10": -1.06, "rev-vdW-DF2": -0.93, "optB88-vdW": -1.07, "spread": "0.14 eV (13%)"}, "vibrations": "calculated", "desorption": {"log10_prefactor_per_second_at_250_C": 17.6, "log10_rate_constant_per_second": {"r²SCAN+rVV10": [6.0, 8.3, 9.8], "rev-vdW-DF2": [7.6, 9.6, 10.8], "optB88-vdW": [5.9, 8.2, 9.7], "spread": [1.7, 1.4, 1.1]}}}, "fastest_reaction_by_r²SCAN+rVV10_at_250_C": {"equation": "BuSH → SBu* + H*, by S–H scission, with the H going to the face's N", "doubts": ["Some of these results are doubtful; see the notes after them."], "sort": "scission of its S–H bond at the face's N", "lengths_at_its_top_Å": {"S–H, parting": 1.55, "H–N, forming": 1.45}, "bader_charge_of_the_gas's_atoms_at_its_end_e": -0.27, "vibrations": "calculated and estimated", "log10_prefactor_per_second_at_250_C": 13.4, "notes_on_the_results": {"doubts": ["By r²SCAN+rVV10 at 250 °C its H could return within a second, so its rate holds only if that H is carried off."]}}, "other_reactions": [{"equation": "BuSH → SBu* + H*, by S–H scission, on the face's metal atoms"}, {"equation": "BuSH → SH* + C₄H₉*"}]}, "Si₃N₄": {"cell": "1.16 nm², 105 atoms before the gas, 1×1 k-points and 510 eV", "whole_molecule": {"held_by": "1 hydrogen bond between its H and the face's N and 1 hydrogen bond between its S and the face's H", "shortest_distances_Å": {"its H to the face's N": 2.03, "its S to the face's H": 2.5}, "bader_charge_of_the_bound_molecule_e": -0.04, "binding_energy_eV": {"r²SCAN+rVV10": -0.77, "rev-vdW-DF2": -0.71, "optB88-vdW": -0.87, "HSE06-D3(BJ)": -0.88, "ωB97M-V": -0.77, "spread": "0.17 eV (22%)"}, "vibrations": "calculated", "desorption": {"log10_prefactor_per_second_at_250_C": 17.4, "log10_rate_constant_per_second": {"r²SCAN+rVV10": [9.4, 10.9, 11.9], "rev-vdW-DF2": [10.1, 11.5, 12.4], "optB88-vdW": [8.2, 9.9, 11.1], "HSE06-D3(BJ)": [8.0, 9.8, 11.0], "ωB97M-V": [9.4, 10.9, 11.9], "spread": [2.1, 1.7, 1.4]}}}, "fastest_reaction_by_r²SCAN+rVV10_at_250_C": {"equation": "NH₂* + BuSH → SBu* + NH₃", "sort": "condensation of its S–H with the face's N–H group", "lengths_at_its_top_Å": {"S–H, parting": 2.42, "H–N, forming": 1.02, "Si–S, forming": 2.84}, "reaction_energy_with_the_by_product_in_the_gas_eV": {"r²SCAN+rVV10": -0.19, "rev-vdW-DF2": -0.22, "optB88-vdW": -0.29, "HSE06-D3(BJ)": -0.34, "ωB97M-V": -0.2, "spread": "0.15 eV (79%)"}, "the_same_with_the_product_settled_to_a_lower_form_which_the_rates_do_not_use_eV": {"r²SCAN+rVV10": -0.32, "rev-vdW-DF2": -0.33, "optB88-vdW": -0.42, "HSE06-D3(BJ)": -0.46, "ωB97M-V": -0.36, "spread": "0.14 eV (44%)"}, "desorption_barrier_of_the_by_product_eV": {"r²SCAN+rVV10": 0.54, "rev-vdW-DF2": 0.51, "optB88-vdW": 0.57, "HSE06-D3(BJ)": 0.56, "ωB97M-V": 0.55, "spread": "0.06 eV (11%)"}, "vibrations": "calculated", "log10_prefactor_per_second_at_250_C": 11.6}, "other_reactions": [{"equation": "BuSH → SBu* + H*, by S–H scission, opening one of the face's Si–N bonds", "notes_on_the_results": {"doubts": ["At 250 °C its product mostly falls back."]}}]}}, "inhibitor_layers": {"TiN(100)": {"form": "a layer of C₄H₉S from BuSH, held by S–Ti bonds (BuSH → C₄H₉S* + ½ H₂)", "doubts": ["Some of these results are doubtful; see the notes after them."], "molecules_in_the_cell": 10, "molecules_per_nm2": 5.6, "height_Å": 7.6, "bonds_to_the_face": {"S–Ti": {"for_each_molecule": 1.8, "mean_Å": 2.59}}, "share_of_the_face_hidden_from_above": 1.0, "widest_opening_from_above_Å": 0.1, "widest_opening_with_one_missing_Å": 0.3, "energy_of_adding_the_first_eV": {"r²SCAN+rVV10": -1.57, "rev-vdW-DF2": -1.33, "optB88-vdW": -1.49, "spread": "0.24 eV (15%)"}, "loss_by_heat": {"equation": "C₄H₉S* → C₄H₉* + S*", "doubts": ["Like thiolates on this face pass their alkyl to a neighbour's S, over far lower tops. No such path was calculated here, so the layer may go sooner than this.", "Some of these results are doubtful; see the notes after them."], "reaction_energy_eV": {"r²SCAN+rVV10": 2.25, "rev-vdW-DF2": 2.47, "optB88-vdW": 2.38, "spread": "0.22 eV (10%)"}, "vibrations": "calculated and estimated", "notes_on_the_results": {"doubts": ["By r²SCAN+rVV10 at 250 °C its product mostly falls back, so its rate of crossing is an upper limit on its decomposing by this path.", "A stretch of its way has no located saddle, and a higher one may lie there.", "In C₄H₉S* → C₄H₉* + S* nothing was followed to the gas. Its products lie where the path ended, which may be far above their lowest places. So the molecule may decompose nearly as fast as it crosses that top.", "The layer is crowded, in that its weakest molecule gains up to 0.6 eV less than a lone one in r²SCAN+rVV10. Any one molecule's loss can relieve that, so a fast loss may only thin the layer."]}}, "loss_by_H₂": {"equation": "C₄H₉S* + H₂ → BuSH + H* (one of its paths)", "doubts": ["Some of these results are doubtful; see the notes after them."], "vibrations": "calculated", "notes_on_the_results": {"doubts": ["A stretch of its way has no located saddle, and a higher one may lie there.", "This is of H₂'s binding. No bound state of the whole molecule was found.", "The layer is crowded, in that its weakest molecule gains up to 0.6 eV less than a lone one in r²SCAN+rVV10. Any one molecule's loss can relieve that, so a fast loss may only thin the layer."]}}, "notes_on_the_results": {"doubts": ["The program warned of the cell with 8 molecules (density in vacuum).", "The program warned of the cell with 10 molecules (density in vacuum).", "The program warned of the cell with 11 molecules (density in vacuum)."]}}, "Si₃N₄": {"height_Å": 4.0, "bonds_to_the_face": {"S–Si": {"for_each_molecule": 1.0, "mean_Å": 2.16}}, "share_of_the_face_hidden_from_above": 0.75, "widest_opening_with_one_missing_Å": 5.9, "face's_protons_left_in_the_cell": {"N–H": 9}, "energy_of_adding_the_first_eV": {"r²SCAN+rVV10": -0.42, "rev-vdW-DF2": -0.42, "optB88-vdW": -0.54, "HSE06-D3(BJ)": -0.61, "ωB97M-V": -0.45, "spread": "0.19 eV (45%)"}, "notes_on_the_results": {"doubts": ["By r²SCAN+rVV10 this form wouldn't be taken up in 100 s at 100 Pa and then stay for a second, between 100 and 300 °C, so the layer may not form."]}}}, "precursor_on_a_full_layer": {"TiN(100)": {"cell": "1.78 nm², with 300 atoms in the slab and its layer, 2×2 k-points and a cutoff of 540 eV", "not_searched": ["The clean face's reaction Ru(chd)(CO)₃ → C₉H₇O₃Ru* + H*, by C–H scission, with the H going to the face's N wasn't searched here.", "The clean face's reaction Ru(chd)(CO)₃ → RuC₉H₈O₃*, with new covalent bonds wasn't searched here."], "whole_molecule": {"held_by": "no bond or hydrogen bond, going by distances", "shortest_distances_Å": {"its Ru to an inhibitor's H": 3.22}, "height_of_its_Ru_above_the_undisturbed_layer's_highest_heavy_atom_Å": 3.8, "bader_charge_of_the_bound_molecule_e": 0.0, "binding_energy_eV": {"r²SCAN+rVV10": -0.42, "rev-vdW-DF2": -0.36, "optB88-vdW": -0.54, "spread": "0.18 eV (43%)"}, "vibrations": "estimated", "desorption": {"log10_rate_constant_per_second": {"r²SCAN+rVV10": ["at once", "at once", "at once"], "rev-vdW-DF2": ["at once", "at once", "at once"], "optB88-vdW": [12.9, "at once", "at once"]}}}, "notes_on_the_results": {"doubts": ["The search met a form of the layer that lies 0.61 eV below the one that it was given, and its energies count from that."]}}, "Si₃N₄": "It wasn't calculated, since this layer isn't shown to stay at any of these temperatures, by any of the methods."}, "precursor_on_a_layer_with_one_molecule_missing": {"TiN(100)": {"cell": "1.78 nm², with 286 atoms in the slab and its layer, 2×2 k-points and a cutoff of 540 eV", "not_searched": ["The clean face's reaction Ru(chd)(CO)₃ → C₉H₇O₃Ru* + H*, by C–H scission, with the H going to the face's N wasn't searched here.", "The clean face's reaction Ru(chd)(CO)₃ → RuC₉H₈O₃*, with new covalent bonds wasn't searched here."], "whole_molecule": {"held_by": "no bond or hydrogen bond, going by distances", "shortest_distances_Å": {"its H to an inhibitor's H": 2.14}, "height_of_its_Ru_above_the_undisturbed_layer's_highest_heavy_atom_Å": 2.2, "bader_charge_of_the_bound_molecule_e": -0.01, "binding_energy_eV": {"r²SCAN+rVV10": -0.49, "rev-vdW-DF2": -0.44, "optB88-vdW": -0.71, "spread": "0.27 eV (55%)"}, "vibrations": "estimated", "desorption": {"log10_rate_constant_per_second": {"r²SCAN+rVV10": ["at once", "at once", "at once"], "rev-vdW-DF2": ["at once", "at once", "at once"], "optB88-vdW": [10.9, 12.3, "at once"]}}}, "other_reactions": [{"equation": "[C₄H₉S]* + Ru(chd)(CO)₃ → [C₄H₉S]Ru(chd)(CO)₂* + CO, where the inhibitor's group is in square brackets", "doubts": ["Its way in between the inhibitors wasn't followed all the way from the gas, and may have a higher point.", "Its by-product was started where a simple model of dispersion holds it well, so it may bind more strongly elsewhere on the surface.", "Some of these results are doubtful; see the notes after them."], "r²SCAN+rVV10": {"reaction_energy_with_the_by_product_in_the_gas_eV": 1.11}, "notes_on_the_results": {"doubts": ["Its saddle wasn't followed down to the reactants and the products.", "The search met a form of the layer that lies 0.19 eV below the one that it was given, and its energies count from that.", "Other bonds changed too, or an inhibitor was pushed up, and the energies include that."]}}], "notes_on_the_results": {"doubts": ["The search met a form of the layer that lies 0.19 eV below the one that it was given, and its energies count from that."]}}, "Si₃N₄": "It wasn't calculated, since this layer isn't shown to stay at any of these temperatures, by any of the methods."}, "comparison": {"about": "These are calculated steps on ideal slabs, and no forecast of whether or where a film grows, even where the methods agree. A rule that we built on such steps called 22 of 50 published cases of selective deposition rightly (44%), where always saying “no selectivity” gets 25. What follows comes from the same states as the rates above. The precursor's uptake is how often an empty site gains it for at least a second. Where the bound molecule stays that long, every collision is assumed to count, less any that a calculated saddle before that state turns back. Otherwise it's the collisions times the chance of its likeliest reaction that leaves its central atom there. It has a range where a product can fall back or carry that atom off, or where the whole molecule, if it ignored its neighbours, would fill most sites but leaves within a second, as the further step that uses that state up takes a second or no time. Where r²SCAN+rVV10 has a by-product leave within that second, its calculated exit is the further step, and gives no range. By our own criterion the inhibitor stays where a lone molecule takes the layer's form within 100 s at 100 Pa, and then can't return to the gas within a second. A form that loses an H to a metal, or an acidic one to a bare metallic nitride's N or a metal's adsorbed O (whose hop to the metal is assumed), stays instead unless it's over 0.2 eV uphill in free energy, with that H adsorbed or gone as H₂ at 0.1 Pa, and always where we lack the H's energy. The layer is then taken to be complete, unless heat removes one of its molecules, or takes one over the top of a scission on a metal (other than a β hydrogen's), within a second, which may only thin it, and the precursor then has no rate. Nor has it where a form that wouldn't last crosses such a top, or loses one of two fragments other than H, sooner than it returns to the gas. Otherwise, where no form stays the surface is taken to be clean, though a few molecules may still break there, and where only another form does, whose layer wasn't calculated, the precursor has no rate. A layer is full by our own cut-off on what a further molecule gains, and a missing molecule's site is as it was before the inhibitor came. Further bonds, cross-links and reactions of a molecule's leftover ligands are left out, and only a few sorts of loss were searched. A form that has given off a by-product is assumed not to return, though on a hydroxylated oxide it might, by taking a neighbouring OH's proton.", "the_inhibitor's_fate": {"TiN(100)": {"note": "These leave out a possible way of decomposing, which wasn't searched.", "r²SCAN+rVV10": ["stays", "stays", "stays"], "rev-vdW-DF2": ["stays", "stays", "stays"], "optB88-vdW": ["stays", "stays", "stays"]}, "Si₃N₄": {"r²SCAN+rVV10": ["reacts too slowly to stay", "reacts too slowly to stay", "reacts too slowly to stay"], "rev-vdW-DF2": ["reacts too slowly to stay", "reacts too slowly to stay", "reacts too slowly to stay"], "optB88-vdW": ["reacts too slowly to stay", "reacts too slowly to stay", "reacts too slowly to stay"], "HSE06-D3(BJ)": ["reacts too slowly to stay", "reacts too slowly to stay", "reacts too slowly to stay"], "ωB97M-V": ["reacts too slowly to stay", "reacts too slowly to stay", "reacts too slowly to stay"]}}, "log10_of_the_precursor's_uptake_on_TiN(100)_over_that_on_Si₃N₄": {"without the inhibitor": {"r²SCAN+rVV10": [14.9, "11.8 to 13.5", "9.8 to 11.9"], "rev-vdW-DF2": ["9.7 to 14.7", "7.6 to 11.5", "6.2 to 9.3"], "optB88-vdW": ["10.3 to 13.2", "8.1 to 11.3", "6.6 to 9.5"], "spread": [5.2, 4.2, 3.6]}}, "at_250_C": {"the inhibitor": "By r²SCAN+rVV10, on TiN(100) the inhibitor stays, and on Si₃N₄ it reacts too slowly to stay. On TiN(100) the layer's form lasts only if the H that it loses is carried off. On TiN(100) the layer may decompose far sooner than calculated, by a scission that wasn't searched. On Si₃N₄ the inhibitor would react in about 10^4.7 s, so a longer dose or a slightly lower barrier would leave some of it.", "without the inhibitor": "By r²SCAN+rVV10, on TiN(100) the precursor is taken up by reacting (Ru(chd)(CO)₃ → C₉H₇O₃Ru* + H*, by C–H scission, on the face's metal atoms), at about 10^2 s⁻¹, or at about 10^4 s⁻¹ if the product of another path (Ru(chd)(CO)₃ → Ru(chd)(CO)₂* + CO*), which can fall back, is used up at once. On TiN(100) part of that reaction's way has no calculated top, so the rate may be too high. On TiN(100) that holds only if the H that it loses doesn't return. On Si₃N₄ the precursor is taken up by reacting (Ru(chd)(CO)₃ → Ru(chd)(CO)₂* + CO), at about 10^-9 s⁻¹. Its calculated uptake is at least tenfold faster on TiN(100) by all 3 methods."}}, "run_times": {"about": "Measured hours of all the calculations that this pair draws on, most of which other records share. A card is a GPU.", "programs": ["dft", "dft", "PET-MAD-S 1.6.0", "simple-dftd3 1.7"], "r²SCAN+rVV10": {"core_hours": 2651.22, "card_hours": 1.07}, "rev-vdW-DF2": {"core_hours": 235.36}, "optB88-vdW": {"core_hours": 310.04}, "HSE06-D3(BJ)": {"core_hours": 0.24, "card_hours": 0.13}, "ωB97M-V": {"core_hours": 0.65, "card_hours": 0.22}, "searches, and other runs": {"core_hours": 1254.53, "card_hours": 0.3}}}